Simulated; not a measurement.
{"formula": "Y4RhPd3", "space_group": "Pmm2", "property": "orbital make-up of the electronic states", "method": {"name": "r²SCAN, with Löwdin's projections of the states", "program": "our DFT code", "known_error": "In our tests on 61 crystals, our DFT code and VASP agreed within 0.05 eV on a centre and 1 point on a share nine times in ten, but another choice of orbitals often changes a share by 10 to 60% of itself, and typically moves a centre by 0.1 eV, or by 0.3 for an early metal's d and 0.7 for a metal's p."}, "notes": ["Our DFT code projects the states on free atoms' orbitals, made orthogonal by Löwdin's method, and our own script averages over energy, so counts and shares are approximate.", "A shell's centre is the mean energy of the middle 80% of its filled states, over all its element's atoms, and its marks are the means around their 10% and 90% points. Its count includes its share of the bonds, so a formally empty shell has one too.", "Energies are from the Fermi level, and states are counted down to −12 eV, or −17 for Y 4d. A shell may have gaps between its marks, so its centre is a mean and needn't be a level. Weight in a distant band can pull a mark far out, and the centre too.", "Densities of states are of both spins, and are converged to about 5%, except beside narrow peaks and in dips. Those at the Fermi level are averaged over about 0.1 eV, so beside a steep edge they take in its tail.", "The rest of the states lies in shells that aren't named, such as most elements' outer s, or in no orbital, as between the atoms. Most metals' empty p shells aren't projected on, so their neighbours' counts and shares take in part of that weight.", "The d shell of Y is wide enough to take in part of the neighbours' states, so its weight in the filled states and at the Fermi level can be too high."], "values": {"filled_shells": {"Y 4d": {"electrons_per_atom": 1.9, "centre_eV": -2.26, "lower_mark_eV": -4.1, "upper_mark_eV": -0.2}, "Rh 4d": {"electrons_per_atom": 8.5, "centre_eV": -2.21, "lower_mark_eV": -3.6, "upper_mark_eV": -1.4}, "Pd 4d": {"electrons_per_atom": 9.3, "centre_eV": -3.45, "lower_mark_eV": -4.2, "upper_mark_eV": -2.3}}, "states_at_the_fermi_level_per_eV_per_atom": 0.64, "mean_states_per_eV_per_atom_in_ranges_from_the_fermi_level": {"−1.5 to 0 eV": 0.48, "−0.3 to 0 eV": 0.65, "0 to 0.3 eV": 0.67, "0 to 1.5 eV": 0.75}, "shares_at_the_fermi_level_percent": {"Y 4d": 63, "Pd 4d": 6, "Rh 4d": 5, "the rest": 25}, "states_at_the_fermi_level_per_eV_per_atom_of_its_element": {"Y 4d": 0.82, "Rh 4d": 0.27, "Pd 4d": 0.1}}, "structure": {"cell": {"a": 3.719, "b": 4.504, "c": 10.491}, "sites": [["Y", "1a", 0, 0, 0], ["Y", "1b", 0, 0.5, 0.2819], ["Y", "1c", 0.5, 0, 0.5136], ["Y", "1d", 0.5, 0.5, 0.7818], ["Rh", "1a", 0, 0, 0.7348], ["Pd", "1b", 0, 0.5, 0.5586], ["Pd", "1c", 0.5, 0, 0.2296], ["Pd", "1d", 0.5, 0.5, 0.0615]], "relaxed_in": "r²SCAN", "starting_structure": "a calculated one from the Alexandria database"}, "ground_state": {"method": "r²SCAN", "program": "our DFT code", "energy_above_hull_meV_per_atom": 11, "magnetic_order": "none"}, "notes_on_the_results": {"notes": ["Within 1.5 eV of the Fermi level the density of states, per eV and atom and averaged over about 0.1 eV, is highest (1.05) at +1.40 eV. Within 1.5 eV of the Fermi level it is lowest (0.20) at −0.95 eV."]}, "run_times": {"this_property": ["Our DFT code, r²SCAN single point with density of states (8 atoms, 320 k-points, 1,890-point k-mesh for the density of states): 43 s on 16 vCPUs (AMD EPYC)."]}}